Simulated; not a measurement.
{"formula": "Rb3Ba2PaTe6", "space_group": "C2/m", "property": "electric field gradients and quadrupole couplings", "method": {"name": "r²SCAN+rVV10", "program": "dft", "known_error": "In our tests on 74 crystals, 83 quadrupole couplings of various elements lay typically 10% from the measured ones, and within 25% four times in five, though small ones can be far off."}, "notes": ["The gradients are for atoms at rest. Vzz is the tensor's principal value of largest size. A coupling is the size of eQVzz/h, for the isotope's tabulated quadrupole moment Q (Stone, IAEA, INDC(NDS)-0833, 2021). A site's number counts its element's sites in the structure's order. The gradients are calculated with harder PAW data than usual, which can change the gradients at elements other than Pa by about a tenth.", "Spin–orbit coupling is left out, which can move the gradients at and beside Pa and Te. In our tests it moved some heavy elements' by next to nothing, and Bi's in Bi₂Se₃ by over half.", "The remaining notes are on the crystal's structure and ground state.", "Few compounds of Pa have been made, so a missing competing phase is likelier than usual.", "The gap in r²SCAN+rVV10 is typically 20 to 30% too narrow, by our tests.", "With spin–orbit coupling a gap in r²SCAN+rVV10 is usually too narrow, so it needn't be nearer the real one than the gap without."], "caution": "Some of these results are doubtful; see the notes after them.", "structure": {"cell": {"a": 8.428, "b": 14.55, "c": 8.774, "beta": 108.77}, "sites": [["Rb", "2a", 0, 0, 0], ["Rb", "4g", 0, 0.3235, 0], ["Ba", "4h", 0, 0.1653, 0.5], ["Pa", "2d", 0, 0.5, 0.5], ["Te", "4i", 0.2797, 0, 0.714], ["Te", "8j", 0.2179, 0.352, 0.7112]], "relaxed_in": "r²SCAN+rVV10", "starting_structure": "a calculated one from the Alexandria database"}, "values": {"sites": {"Rb1": {"Vzz_1e21_V_per_m2": -3.93, "asymmetry": 0.85, "isotope": "87Rb", "quadrupole_coupling_size_MHz": 12.7, "highest_NQR_line_MHz": 7.07}, "Rb2": {"Vzz_1e21_V_per_m2": -2.48, "asymmetry": 0.08, "isotope": "87Rb", "quadrupole_coupling_size_MHz": 8.01, "highest_NQR_line_MHz": 4.01}, "Ba": {"Vzz_1e21_V_per_m2": 3.48, "asymmetry": 0.16, "isotope": "137Ba", "quadrupole_coupling_size_MHz": 19.8, "highest_NQR_line_MHz": 9.96}, "Pa": {"Vzz_1e21_V_per_m2": -1.65, "asymmetry": 0.14, "Vzz_axis": "at 27° to its shortest bond (to Te)"}, "Te1": {"Vzz_1e21_V_per_m2": 4.52, "asymmetry": 0.34}, "Te2": {"Vzz_1e21_V_per_m2": 4.97, "asymmetry": 0.31}}}, "ground_state": {"method": "r²SCAN+rVV10", "program": "dft", "energy_above_hull_meV_per_atom": 0, "magnetic_order": "none"}, "notes_on_the_results": {"notes": ["Where the asymmetry is near 1, Vzz's sign and axis say little."]}, "run_times": {"this_property": ["r²SCAN+rVV10 single point with electric field gradients (12 atoms, 84 k-points, 800 eV cutoff): 76 s on 16 vCPUs (Intel Xeon)."]}}